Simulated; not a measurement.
{"formula": "SrMgZnF6", "space_group": "P-31c", "property": "electronic permittivity and Born charges", "method": {"name": "HSE06 perturbation theory, with the ions held, on the structure from r²SCAN", "program": "dft", "known_error": "In our tests of HSE06 on 19 crystals without moments, the electronic permittivity was typically 2% from the measured one, and at worst 35% too low."}, "notes": ["The indices and the reflectance, at normal incidence, hold well below the gap and above the vibrations, and the polarisability is by Clausius and Mossotti's relation. A single permittivity is a mean over directions, and the single index and the reflectance follow from the mean electronic permittivity. The principal indices are listed lowest first, and the birefringence is their spread.", "Tensors have x along a and y in the plane of a and b, and a Born tensor is that of the atom at its site's listed position, with a row for each direction of the field.", "The structure's stability wasn't tested in HSE06.", "The remaining notes are on the crystal's structure and ground state.", "The gap of a halide in r²SCAN is typically 25 to 35% too narrow, by our tests."], "structure": {"cell": {"a": 5.268, "c": 10.397}, "sites": [["Sr", "2b", 0, 0, 0], ["Mg", "2c", "1/3", "2/3", 0.25], ["Zn", "2d", "2/3", "1/3", 0.25], ["F", "12i", 0.0065, 0.3696, 0.1439]], "relaxed_in": "r²SCAN", "starting_structure": "a calculated one from the Alexandria database"}, "values": {"electronic_permittivity": 2.01, "refractive_index": 1.42, "principal_refractive_indices": [1.412, 1.421, 1.421], "birefringence": 0.009, "reflectance_below_the_gap": 0.03, "electronic_polarisability_Å3_per_formula_unit": 7.52, "electronic_permittivity_tensor": [[2.02, 0, 0], [0, 2.02, 0], [0, 0, 1.99]], "born_charges_e": [{"site": "Sr", "mean": 2.44, "tensor": [[2.35, -0.05, 0], [0.05, 2.35, 0], [0, 0, 2.61]]}, {"site": "Mg", "mean": 1.98, "tensor": [[2.08, 0, 0], [0, 2.08, 0], [0, 0, 1.78]]}, {"site": "Zn", "mean": 2.16, "tensor": [[2.24, 0, 0], [0, 2.24, 0], [0, 0, 2.0]]}, {"site": "F", "mean": -1.1, "tensor": [[-1.17, 0, 0.22], [0.01, -1.05, -0.23], [0.22, -0.23, -1.06]]}]}, "ground_state": {"method": "r²SCAN", "program": "dft", "energy_above_hull_meV_per_atom": 17, "magnetic_order": "none"}, "run_times": {"this_property": ["HSE06 single point (18 atoms, 12 k-points): 9 s on 16 vCPUs (AMD EPYC).", "HSE06 DFPT permittivity and Born charges with their ground state (18 atoms, 12 k-points, further k-points of its own for the field's response): 36 s on 16 vCPUs (AMD EPYC).", "Together these used 12 vCPU-minutes."]}}